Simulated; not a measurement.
{"formula": "Cu3AsS4", "space_group": "Pmn2_1", "property": "barrier to an ion's migration", "of": {"ion": "Cu", "charge": 1, "mechanism": "vacancy", "path": "the easiest"}, "method": {"name": "HSE06 in a supercell, on paths from nudged elastic bands in the learned potential PET-MAD", "program": "The DFT code, with UPET 0.3.1 and ASE 3.30 for the paths", "known_error": "In our tests on 21 barriers of charged defects in insulators, nearly all of them vacancies, HSE06 missed the measured one by 0.16 eV on average and was too low in 17, where r²SCAN missed by 0.13 eV."}, "notes": ["The barrier is the least energy, above the lowest form of one isolated vacancy, at which the hops that were found join into an endless path. The energy to make the vacancy, its binding to other defects, and zero-point motion are left out.", "The supercell has 64 atoms and repeats every 11.5 Å, with the crystal's lattice held. The vacancy is made by removing Cu⁺, against a uniform background charge, so no polaron goes with it. The lattice is r²SCAN's, and HSE06's own could give another barrier. The potential has no notion of charge, so its own energies may be those of another charge.", "The potential's own figures and the size corrections come from structures that the learned potential PET-MAD relaxed and DFT didn't. The potential was trained on r²SCAN, and has no notion of charge.", "Each energy has its own size correction, for the strain between the defect and its periodic copies, which the potential finds in a cell of 256 atoms.", "HSE06 samples the supercell's whole zone with a mesh of 4 k-points.", "The limiting hop is that of DFT's path, and needn't be the one that sets the potential's own barrier.", "An element's sites are numbered in the order in which the structure lists them.", "The search follows a limited number of forms and hops, and can miss a lower path.", "Fixed settings of the search for hops, unless a run says otherwise: BFGS relaxes the defect's forms to 0.015 eV/Å or for 150 steps, whichever comes first. Each hop is first relaxed halfway along, in up to 5 of the roomiest ways past the atoms in between. Only hops that may bear on a barrier, and a few more, get a band, by one of those ways. Another way gets one only if its middle lies below that band's top, so a lower way can be missed. A band starts with 5 to 9 images between its ends, and has springs of 1 eV/Å² and the improved tangent. FIRE moves it to 0.3 eV/Å or for 25 steps, and then, with its top image climbing and looser limits for the others, to 0.04 eV/Å or for 80 steps. A band that passes a resting place is split there. A top image that hasn't settled is then moved on its own, by BFGS. A hop is given up if its ends relax to other places, if over 0.12 eV/Å is left on its top image, or if an atom jumps over 2.2 Å between images. In a larger cell BFGS relaxes each form and saddle to 0.01 eV/Å or for 110 steps, with a saddle kept from moving along its unstable mode, or along its band if none is found. It counts as lost there if its fastest atom's distance to one of its 4 nearest neighbours changes by over 0.3 Å. Any band still running 120 minutes into the search is stopped, and so is any relaxation at 180 minutes.", "Fixed settings of the denser bands in PET-MAD: up to 12 hops that still have no saddle, and may decide the easiest path or the barrier that was asked for, get such bands from two starts, and keep the lower. Those have 7 to 35 images between their ends, whatever number the run has set, and springs of 5 eV/Å². FIRE moves them whole for up to 250 steps, and only then do their top images climb, by BFGS. They are given up 220 minutes into the search, and in this potential the search's other two limits on time are 180 minutes longer than usual.", "Fixed settings of DFT's correction of a hop: it takes up to 10 quasi-Newton steps, which start from the potential's force constants and move no atom over 0.2 Å. They end once the next is predicted to change the energy by under 0.02 eV, or 0.06 after the last that is allowed, and that change is added. A saddle whose first forces reach 0.15 eV/Å (rms) is also tested by a step off it, if any step is left. HSE06 takes its own such steps after the semilocal functional's, from that one's geometry and force constants wherever it has settled the cell.", "The remaining notes are on the crystal's structure and ground state.", "r²SCAN puts Cu's and Ag's filled d levels too high, so such a compound's gap is typically 0.6 to 1.1 eV too narrow, and can close."], "structure": {"cell": {"a": 7.373, "b": 6.407, "c": 6.127}, "sites": [["Cu", "2a", 0, 0.1595, 0], ["Cu", "4b", 0.2494, 0.3285, 0.5047], ["As", "2a", 0, 0.83, 0.498], ["S", "2a", 0, 0.1575, 0.3719], ["S", "2a", 0, 0.8268, 0.8646], ["S", "4b", 0.2489, 0.6626, 0.3747]], "relaxed_in": "r²SCAN", "starting_structure": "a measured one from the Crystallography Open Database"}, "values": {"barrier_eV": 0.77, "path_crosses_the_crystal": "in the ac plane", "hops_calculated_in_DFT": [{"between": "Cu2 and Cu1", "length_Å": 3.63, "direction": "along ⟨120⟩", "saddle_above_the_lowest_form_eV": 0.73}, {"between": "Cu2 and Cu1", "length_Å": 3.71, "saddle_above_the_lowest_form_eV": 0.77}, {"between": "Cu2 and Cu1", "length_Å": 3.76, "saddle_above_the_lowest_form_eV": 0.78}, {"between": "Cu2 and Cu2", "length_Å": 3.77, "direction": "in the bc plane", "saddle_above_the_lowest_form_eV": 0.78}, {"between": "Cu2 and Cu2", "length_Å": 3.69, "direction": "along a", "saddle_above_the_lowest_form_eV": 0.79}, {"between": "Cu2 and Cu1", "length_Å": 3.77, "direction": "along ⟨120⟩", "saddle_above_the_lowest_form_eV": 0.85}], "energy_above_the_lowest_form_eV": {"Cu2": 0.0, "Cu1": 0.02}, "neighbours_of_the_moving_ion": {"at_the_limiting_saddle": "2 S at 2.13 to 2.19 Å, 1 more S at 2.63 Å and 1 As at 2.89 Å", "nearest_other_atom_there": "Cu at 2.99 Å", "nearest_S_there_had_they_not_moved": "1.81 to 2.06 Å", "nearest_S_when_it_is_on_its_lattice_site": "4 at 2.29 Å"}, "size_correction_in_the_barrier_eV": -0.01, "by_the_learned_potential_alone": {"barrier_eV": 0.88, "energies_along_the_limiting_hop_without_size_correction_eV": [0.03, 0.2, 0.42, 0.63, 0.81, 0.91, 0.68, 0.21, 0.0], "limiting_hop_bows_by_Å": 0.6}}, "ground_state": {"method": "r²SCAN", "program": "dft", "energy_above_hull_meV_per_atom": 24, "magnetic_order": "none"}, "notes_on_the_results": {"notes": ["As the potential relaxes it, without DFT, the vacancy is lowest at Cu1. It is 0.02 eV higher at Cu2.", "The potential's figures are counted from its own lowest form, which it puts 0.02 eV below the one that is lowest in HSE06.", "For comparison, r²SCAN by the DFT code puts the limiting saddle 0.85 eV above the same form of the vacancy, with the same correction for the cell's size, where HSE06 has 0.77. r²SCAN's forces were already small for the vacancy and the saddle, which it left as the potential had relaxed them.", "On the vacancy as the potential had relaxed it, HSE06 found forces of 0.42 eV/Å (rms), and took 2 steps, which moved atoms by up to 0.09 Å. On the saddle as the potential had relaxed it, HSE06 found forces of 0.40 eV/Å (rms), and took 2 steps, which moved atoms by up to 0.11 Å.", "Of 11 candidate hops, the potential has a finished band for 9. With no correction for the cell's size, it has the limiting hop's top at 0.91 eV. The lowest hops that this calculation left to the potential are one from Cu2 to Cu2, of 3.68 Å along a, with its top at 1.11 eV; one from Cu1 to Cu1, of 5.21 Å, at 1.32 eV; one from Cu2 to Cu2, of 5.21 Å in the bc plane, at 1.35 eV. Those with no finished band include one from Cu2 to Cu2, of 5.27 Å, whose roughly relaxed middle lies at 1.37 eV.", "HSE06's barrier was sought only for the easiest path. In the semilocal functional, the easiest path takes 0.81 eV, and joining hops into one network in all three directions takes 0.86 eV, by a calculation that rests partly on structures which only the potential relaxed.", "In the supercell the potential has 0.89 eV for the saddle that limits its own easiest path, and on the same structures, with no atom moved, a second potential, PET-OMat, has 0.88 eV."]}, "run_times": {"this_property": ["HSE06 single point, 30 runs: from 21 s (16 atoms, 24 k-points) to 2.0 min (63 atoms, 4 k-points, charged cell) on 16 vCPUs (AMD EPYC), summing to 49 min.", "r²SCAN single point, 3 runs: from 10 s (16 atoms, 24 k-points) to 37 s (63 atoms, 4 k-points, charged cell) on 4 vCPUs (AMD EPYC), summing to 84 s.", "r²SCAN single point, 8 runs (63 atoms, 4 k-points, charged cell): 12 to 16 s each on 16 vCPUs (AMD EPYC), summing to 1.8 min.", "The learned potential PET-MAD, relaxations and nudged elastic bands for a vacancy's hops, then single points of the smaller cell in PET-OMat (63 atoms, at least 9 paths, minima and saddles relaxed again with 255 atoms): 4.5 min on 16 vCPUs (AMD EPYC).", "The learned potential PET-MAD, finite-difference Hessian to precondition DFT's steps, 8 runs (63 atoms): 47 to 60 s each on 4 vCPUs (AMD EPYC), summing to 6.9 min.", "Together these used 15 vCPU-hours."]}}